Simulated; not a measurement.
{"formula": "Sc4CoGa", "space_group": "C2/c", "property": "magnetic ground state among collinear orders", "method": {"name": "r²SCAN", "program": "dft", "known_error": "On metals of V to Ni other than oxides and halides in our tests, it told rightly whether a magnet has a net moment or is an antiferromagnet in 82 of 96, made strong magnets' net moments 14% too large on average, and gave moments to 13 of 22 that have no magnetic order. Its competing phases and elements may have used any of our builds. Put on one zero, their energies agreed within 0.13 meV per atom in nine of ten, but about one magnetic run in fifty ended in another state."}, "notes": ["The moments are spins alone, and a site's is that within a sphere whose radius is about 0.4 of its atom's shortest bond.", "A label such as Sc1 counts that element's sites, in the structure's order.", "The polarisation is averaged over about 0.1 eV.", "Moments that are too large can reverse the polarisation's sign, as they do in iron.", "r²SCAN puts the magnetic metals Cr, Fe and Co too low in energy beside many of their compounds, so one that has been made can seem unstable, most of all where that element is among its competing phases.", "In our tests r²SCAN made most magnetic metals' net moments too large, a few by over half. A weak moment can be several times too large, and even a large one may not be real."], "caution": "Some of these results are doubtful; see the notes after them.", "values": {"magnetic_order": "ferrimagnetic", "kind_of_order_is_decided_in_this_method": true, "net_moment_μB_per_formula_unit": 1.5, "magnetisation_T": 0.14, "site_moments_μB": {"Sc1": 0.24, "Sc2": 0.21, "Co": -0.52}, "spin_polarisation_at_fermi_level_percent": 2, "list_of_orders": [{"order": "the ground state's order (spins opposed in all of the Co–Sc2 pairs at 2.63 Å, all of the Co–Sc1 pairs at 2.65 Å, none of the Co–Co pairs at 2.74 Å and none at 7.20 Å)", "energy_meV_per_magnetic_atom": 0}, {"order": "spins opposed in all of the Co–Sc1 pairs at 2.65 Å, none of the Co–Co pairs at 2.74 Å and all at 7.20 Å (0.2 μB on only half of the Sc)", "energy_meV_per_magnetic_atom": 8.3}, {"order": "spins opposed in all of the Co–Sc2 pairs at 2.63 Å, none of the Co–Co pairs at 2.74 Å and all at 7.20 Å (0.2 μB on only half of the Sc)", "energy_meV_per_magnetic_atom": 9.9}]}, "structure": {"cell": {"a": 8.123, "b": 12.229, "c": 5.476, "beta": 114.76}, "sites": [["Sc", "8f", 0.1145, 0.1721, 0.0716], ["Sc", "8f", 0.2145, 0.4314, 0.3288], ["Co", "4e", 0, 0.0006, 0.25], ["Ga", "4e", 0, 0.6308, 0.25]], "relaxed_in": "r²SCAN", "starting_structure": "a guess, made by putting other elements into a known structure and scaling its cell"}, "ground_state": {"method": "r²SCAN", "program": "dft", "energy_above_hull_meV_per_atom": 84}, "notes_on_the_results": {"notes": ["By their coarse meshes of k-points, the list's energies can be several meV off.", "The largest moments, on Co, are outweighed by an opposed spin that is spread over the other atoms and between them.", "This is the lowest state found from 74 collinear starts. The list's distances and energies, per Co, are from rougher runs with fewer k-points, on the structure relaxed from parallel spins. Some spins of a parallel start turned over by themselves, so there is no relaxed parallel state to compare with. The list leaves out further states, from +52 up."]}}